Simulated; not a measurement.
{"formula": "MnRh3Zn2", "space_group": "Cmmm", "property": "magnetic moments under pressure", "method": {"name": "r²SCAN, from cells of slightly less and more volume with the shape and atoms relaxed, at 0 K", "program": "dft", "known_error": "In our tests of r²SCAN on three strongly magnetic metals, the net moment's fall with pressure was within 12% of the measured one in two of them, but three times too small in YFe₂, and in 29 crystals whose d ln m/d ln V was 1 or more, another meta-GGA found no magnetic order in half, and typically differed by a factor of two in the rest."}, "notes": ["The remaining notes are on the crystal's structure and ground state.", "r²SCAN can give a metal moments that are too large, or that the real one lacks, and can choose the wrong order."], "values": {"log_moment_slope_with_log_volume": 0.71, "hydrostatic_bulk_modulus_GPa": 188}, "structure": {"cell": {"a": 4.253, "b": 12.746, "c": 5.949}, "sites": [["Mn", "4i", 0, 0.1659, 0], ["Rh", "4k", 0, 0, 0.2505], ["Rh", "8n", 0, 0.3329, 0.2511], ["Zn", "2b", 0.5, 0, 0], ["Zn", "2c", 0.5, 0, 0.5], ["Zn", "4j", 0, 0.1667, 0.5]], "relaxed_in": "r²SCAN", "starting_structure": "a calculated one from the Alexandria database"}, "ground_state": {"method": "r²SCAN", "program": "dft", "energy_above_hull_meV_per_atom": 0, "magnetic_order": "antiferromagnetic"}, "notes_on_the_results": {"notes": ["With 2% less and more volume (steps of 0.02 in ln V), and the shape and atoms relaxed, in the same magnetic order, the pressure changes by +3.95 and −3.57 GPa, which is a bulk modulus of 188 GPa. Each 1% of volume changes a by 0.33%, b by 0.34% and c by 0.33%.", "The integral of the spin density's size, which is 0.77 μB per atom, changes by −1.43% when squeezed and by +1.42% when stretched, so d ln m/d ln V is 0.71."]}, "run_times": {"this_property": ["r²SCAN relaxation in a fixed cell, 8 runs (24 atoms, 288 k-points, spin-polarised): from 56 s (1 step) to 1.7 min (3 steps) on 16 vCPUs, summing to 10 min."]}}